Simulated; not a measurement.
{"material": "amorphous Al₀.₆Ga₀.₄O₁.₅ on monolayer MoS₂", "family": "amorphous insulators on monolayer channels", "design": {"channel": "MoS2", "host": "Al", "guest": "Ga", "share": 0.4, "nitrogen": 0}, "what": "one periodic stack of amorphous Al₀.₆Ga₀.₄O₁.₅ and monolayer MoS₂, with two interfaces", "formula": "Al32Ga22Mo12H8O85S24", "method": "A stack is periodic, with one perfect trigonal prismatic sheet of 12 formula units between the two faces of a film of the insulator. The film was melted and quenched alone by the learned potential PET-MAD, with every mass set to 25 u, and four hydrogens on each face, which extra anions balance (two H₂O in an oxide). Restraints kept it within 21 Å, the anions apart, and each hydrogen on an anion near its face. That potential, with D3's dispersion, laid the sheet on the film and set the stack's height. Then r²SCAN+rVV10 relaxed its atoms for up to about eight steps at Γ, and r²SCAN at one other k-point lined up the sheet and the film's middle by the potentials at their atoms. The insulator's edges are medians over 6 cells of the glass alone, which PET-MAD quenched and r²SCAN relaxed. They are from PBE0 with 1/ε∞ of exact exchange, in one snapshot of PET-MAD's zero-point and 300 K vibrations. The sheet is cut from the 2H crystal, as r²SCAN+rVV10 relaxes that. Its edges are the free sheet's in HSE06, each moved as spin–orbit coupling moves r²SCAN's. The code is our DFT code, but for the crystal, the spin–orbit shifts and the glass's ε∞, which are VASP's.", "check_against_measurements": {"summary": "This method failed its check, against 20 barriers for holes by photoemission on MoS₂ and WS₂ of one or more layers. A change of insulator was 1.31 eV off (root mean square), where 0.5 was allowed and predicting no change gives 1.28. The values were 1.0 eV off, and the worst, one each of TiO₂ and ZnO, 2.5 eV. Three changes of channel on silica were 0.95 eV off, against 0.57. Six conduction edges by internal photoemission were from 0.4 eV too low to 1.4 eV too high. These figures are from before hydrogen was tethered to the anions in the melt. The channel's gap, which the barrier for electrons subtracts, is unchecked, as are the density, the permittivity and the bonds.", "properties": {}}, "caveats": ["The barriers rest on the dipoles of the film's faces, which the potential and the assumed amount of hydrogen set, and the standard errors leave that out. The potential feels no long-range field, and nothing keeps a film unpolarised. So a stack's barriers are for the film's middle, between faces whose own can differ by 2 eV. An insulator that is grown on a sheet may meet it quite differently, and its screening of the sheet's gap isn't included.", "A stack has a gap if r²SCAN gives it over 0.3 eV at its one k-point. The others are averaged in, and the mean is unsound if they are the majority.", "By our own rule, a cell is partly crystallised if its cations' strongest Bragg peak is over half a perfect crystal's. Glassy ones have 0.15 to 0.4 of it, and some lie between.", "The hybrid's gaps of these glasses can miss those of real films by about 2 eV either way. Silica's is 9.9 eV against a measured 8.9 (Afanas'ev and Stesmans, 2000).", "The quick quench leaves defects in some films, such as molecules of water, or silicon with under four anions."], "against_photoemission": "This very pair wasn't compared. In the check's Al₂O₃ on monolayer MoS₂, the insulator's conduction edge over the channel's valence edge is 0.31 eV above one group's measured value, and the barrier for holes is 0.61 eV below one group's measured value. In the check's Al₂O₃ on multilayer MoS₂, the barrier for holes is within 0.1 eV of the median of 2 series of measurements (whose values span 0.0 eV). In the check's Al₀.₇₁Hf₀.₂₉O₁.₆₅ on multilayer MoS₂, the barrier for holes is 0.25 eV below one group's measured value. This design may miss by another amount.", "this_stack": {"electron_barrier_ev": 1.357, "hole_barrier_ev": 2.639, "r2scan_gap_at_one_k_point_ev": 2.108}, "mean_of_all_stacks": {"electron_barrier_ev": 1.275, "hole_barrier_ev": 2.723, "percent_with_a_gap": 100.0}, "partly_crystallised": false, "strongest_bragg_peak_of_the_cations": 0.254, "closest_pair_across_without_hydrogen": {"atoms": "S–O", "angstrom": 2.69}, "hydrogens_on_no_anion": 0, "oxygens_with_two_or_more_hydrogens": 2, "quench_ps": 14.4, "structure_from_learned_potential": {"lattice_angstrom": [[11.0, 0.0, 0.0], [-5.5, 9.526, 0.0], [0.0, 0.0, 25.288]], "sites_fractional": [["Mo", 0.1543, 0.643, 0.0569], ["S", 0.8195, 0.3093, 0.9956], ["S", 0.8237, 0.3105, 0.1184], ["Mo", 0.3222, 0.9781, 0.057], ["S", 0.9878, 0.6436, 0.9958], ["S", 0.9889, 0.6429, 0.1191], ["Mo", 0.156, 0.1435, 0.0572], ["S", 0.823, 0.8097, 0.9964], ["S", 0.8214, 0.8096, 0.1192], ["Mo", 0.3216, 0.4759, 0.057], ["S", 0.9888, 0.1422, 0.9958], ["S", 0.9891, 0.1446, 0.1185], ["Mo", 0.4884, 0.8099, 0.0578], ["S", 0.155, 0.4766, 0.9951], ["S", 0.1513, 0.4733, 0.1169], ["Mo", 0.4881, 0.3103, 0.0576], ["S", 0.1552, 0.9768, 0.9958], ["S", 0.1566, 0.9776, 0.1188], ["Mo", 0.6562, 0.6436, 0.057], ["S", 0.3223, 0.3097, 0.9955], ["S", 0.3213, 0.3107, 0.1191], ["Mo", 0.822, 0.9761, 0.0579], ["S", 0.4892, 0.644, 0.9958], ["S", 0.4905, 0.6429, 0.1178], ["Mo", 0.6548, 0.1439, 0.0581], ["S", 0.3224, 0.8108, 0.9959], ["S", 0.3209, 0.8113, 0.118], ["Mo", 0.8213, 0.4764, 0.0575], ["S", 0.4891, 0.1445, 0.9961], ["S", 0.4877, 0.1439, 0.1194], ["Mo", 0.9888, 0.8102, 0.0578], ["S", 0.6547, 0.4763, 0.9958], ["S", 0.6551, 0.4782, 0.1189], ["Mo", 0.9867, 0.3085, 0.056], ["S", 0.6545, 0.9775, 0.9972], ["S", 0.6548, 0.9765, 0.1196], ["Ga", 0.6471, 0.4494, 0.2574], ["O", 0.2283, 0.8005, 0.611], ["Ga", 0.9304, 0.246, 0.6936], ["O", 0.5749, 0.3029, 0.416], ["O", 0.3668, 0.6573, 0.4012], ["Al", 0.8333, 0.3177, 0.2573], ["O", 0.8351, 0.2221, 0.8149], ["O", 0.2394, 0.5902, 0.6688], ["Al", 0.4652, 0.0755, 0.7745], ["Al", 0.5512, 0.983, 0.3836], ["Ga", 0.9712, 0.596, 0.2996], ["Al", 0.5612, 0.7174, 0.4171], ["Al", 0.4956, 0.5149, 0.7199], ["O", 0.777, 0.2724, 0.709], ["Ga", 0.4665, 0.4386, 0.3309], ["O", 0.2542, 0.2901, 0.4523], ["O", 0.51, 0.507, 0.2602], ["Ga", 0.6174, 0.0514, 0.6984], ["Al", 0.2252, 0.098, 0.8301], ["O", 0.4591, 0.7582, 0.6019], ["Al", 0.8945, 0.6925, 0.5503], ["O", 0.5675, 0.4972, 0.7808], ["O", 0.806, 0.7132, 0.8541], ["O", 0.6962, 0.1459, 0.3996], ["O", 0.6614, 0.0738, 0.6259], ["Al", 0.834, 0.924, 0.5024], ["O", 0.5746, 0.2479, 0.7995], ["O", 0.9892, 0.279, 0.5124], ["O", 0.2884, 0.387, 0.343], ["O", 0.7464, 0.8003, 0.4464], ["O", 0.063, 0.9971, 0.8554], ["O", 0.5893, 0.3079, 0.6253], ["O", 0.8227, 0.7363, 0.7321], ["O", 0.8036, 0.3432, 0.5809], ["O", 0.4003, 0.3471, 0.6914], ["Ga", 0.995, 0.6557, 0.4405], ["O", 0.5802, 0.0051, 0.7763], ["O", 0.8443, 0.3697, 0.4478], ["Ga", 0.1351, 0.2406, 0.5114], ["O", 0.0804, 0.362, 0.3841], ["Al", 0.3994, 0.2462, 0.4456], ["Ga", 0.7852, 0.4411, 0.6374], ["Al", 0.7657, 0.6569, 0.3594], ["Ga", 0.4603, 0.3275, 0.8153], ["O", 0.6391, 0.1518, 0.5103], ["O", 0.31, 0.1794, 0.3795], ["Al", 0.1752, 0.2509, 0.388], ["O", 0.0956, 0.5174, 0.7698], ["O", 0.8058, 0.9612, 0.8957], ["O", 0.7184, 0.3585, 0.2243], ["O", 0.8066, 0.0588, 0.7174], ["O", 0.8101, 0.6131, 0.6125], ["O", 0.295, 0.6164, 0.2948], ["Ga", 0.449, 0.6424, 0.2445], ["Ga", 0.7654, 0.3189, 0.782], ["O", 0.8745, 0.8369, 0.3522], ["Ga", 0.168, 0.9426, 0.7199], ["O", 0.3118, 0.6248, 0.1986], ["O", 0.5361, 0.8426, 0.8787], ["O", 0.8118, 0.5702, 0.4054], ["Al", 0.0524, 0.9366, 0.3728], ["O", 0.0665, 0.8562, 0.4316], ["O", 0.4482, 0.0517, 0.5808], ["Al", 0.7601, 0.0569, 0.7887], ["O", 0.5718, 0.641, 0.6686], ["Al", 0.7143, 0.4393, 0.4579], ["O", 0.1524, 0.6583, 0.4714], ["O", 0.4314, 0.9216, 0.4353], ["O", 0.489, 0.1185, 0.7063], ["O", 0.8017, 0.597, 0.2967], ["O", 0.3193, 0.0756, 0.2527], ["Ga", 0.1392, 0.9083, 0.2548], ["O", 0.1155, 0.7608, 0.7074], ["Al", 0.4385, 0.2171, 0.6669], ["O", 0.4615, 0.8702, 0.6833], ["O", 0.1749, 0.947, 0.327], ["Ga", 0.82, 0.9553, 0.3954], ["Al", 0.3417, 0.7413, 0.4584], ["Al", 0.1338, 0.9552, 0.492], ["O", 0.5785, 0.6201, 0.566], ["Ga", 0.4449, 0.0165, 0.5035], ["O", 0.9479, 0.2118, 0.6211], ["Al", 0.1776, 0.7206, 0.5438], ["Al", 0.3524, 0.1021, 0.3254], ["Al", 0.2063, 0.2064, 0.7152], ["O", 0.2747, 0.3415, 0.5603], ["O", 0.003, 0.9327, 0.2282], ["O", 0.0769, 0.8072, 0.5343], ["O", 0.9554, 0.5163, 0.6727], ["Al", 0.7161, 0.7095, 0.6195], ["O", 0.8033, 0.8854, 0.6499], ["Al", 0.4128, 0.8922, 0.6147], ["O", 0.4845, 0.7082, 0.482], ["O", 0.3572, 0.8255, 0.5238], ["Al", 0.1835, 0.6084, 0.2425], ["O", 0.8014, 0.3406, 0.3276], ["O", 0.2814, 0.9966, 0.7852], ["Ga", 0.0002, 0.5949, 0.7433], ["O", 0.706, 0.9342, 0.5465], ["O", 0.118, 0.3105, 0.7122], ["Al", 0.5495, 0.761, 0.5458], ["O", 0.5842, 0.595, 0.3724], ["O", 0.8312, 0.0575, 0.4567], ["Al", 0.2068, 0.4956, 0.7292], ["O", 0.0427, 0.5898, 0.3663], ["O", 0.3189, 0.0804, 0.4841], ["O", 0.8527, 0.5744, 0.4992], ["O", 0.2757, 0.2358, 0.7807], ["O", 0.1197, 0.7312, 0.2547], ["Ga", 0.7605, 0.6305, 0.7914], ["Ga", 0.795, 0.0231, 0.6106], ["Al", 0.6306, 0.1887, 0.5824], ["O", 0.0817, 0.5574, 0.5792], ["O", 0.5334, 0.388, 0.4935], ["Al", 0.6306, 0.2455, 0.36], ["O", 0.2552, 0.0962, 0.673], ["Ga", 0.9332, 0.3945, 0.3837], ["Al", 0.8595, 0.9115, 0.7233], ["O", 0.3686, 0.2136, 0.8699], ["O", 0.534, 0.3164, 0.314], ["O", 0.6271, 0.8762, 0.375], ["O", 0.3893, 0.5839, 0.7375], ["O", 0.8078, 0.9284, 0.7943], ["Al", 0.7825, 0.1872, 0.4653], ["O", 0.4918, 0.0695, 0.3388], ["Ga", 0.9787, 0.3645, 0.5717], ["Al", 0.1251, 0.6475, 0.6469], ["Al", 0.4326, 0.6947, 0.6715], ["O", 0.8367, 0.5113, 0.7813], ["O", 0.037, 0.0397, 0.5066], ["O", 0.8335, 0.8077, 0.5534], ["O", 0.8115, 0.1549, 0.2458], ["O", 0.0065, 0.4704, 0.2577], ["Ga", 0.2374, 0.527, 0.3579], ["O", 0.0255, 0.0811, 0.3819], ["Ga", 0.455, 0.4442, 0.544], ["Al", 0.8872, 0.8924, 0.8489], ["O", 0.0485, 0.0202, 0.7281], ["O", 0.6203, 0.7946, 0.2488], ["H", 0.3841, 0.1119, 0.2234], ["H", 0.8837, 0.1354, 0.2352], ["H", 0.9122, 0.8693, 0.2433], ["H", 0.6256, 0.8841, 0.2439], ["H", 0.8541, 0.0328, 0.9222], ["H", 0.5131, 0.832, 0.8415], ["H", 0.7021, 0.9217, 0.8955], ["H", 0.4766, 0.8726, 0.8952]]}, "structure_after_r2scan": {"lattice_angstrom": [[11.0, 0.0, 0.0], [-5.5, 9.526, 0.0], [0.0, 0.0, 25.288]], "sites_fractional": [["Mo", 0.1496, 0.6302, 0.0572], ["S", 0.8147, 0.2966, 0.9958], ["S", 0.8186, 0.2982, 0.1194], ["Mo", 0.3175, 0.9649, 0.057], ["S", 0.9826, 0.6308, 0.996], ["S", 0.9836, 0.6298, 0.1198], ["Mo", 0.1508, 0.1307, 0.058], ["S", 0.8185, 0.7978, 0.9964], ["S", 0.8162, 0.7959, 0.1199], ["Mo", 0.3162, 0.4633, 0.0574], ["S", 0.9833, 0.1293, 0.9964], ["S", 0.9838, 0.1314, 0.1196], ["Mo", 0.483, 0.7968, 0.0582], ["S", 0.1497, 0.4637, 0.9952], ["S", 0.1471, 0.4612, 0.118], ["Mo", 0.483, 0.2977, 0.0577], ["S", 0.1499, 0.964, 0.9958], ["S", 0.1524, 0.9641, 0.1195], ["Mo", 0.6509, 0.6309, 0.0571], ["S", 0.3166, 0.2967, 0.9958], ["S", 0.3166, 0.2979, 0.1197], ["Mo", 0.8166, 0.963, 0.0586], ["S", 0.4834, 0.6308, 0.9957], ["S", 0.4847, 0.6295, 0.1186], ["Mo", 0.65, 0.1313, 0.0587], ["S", 0.3175, 0.7974, 0.9956], ["S", 0.3159, 0.7985, 0.1186], ["Mo", 0.8166, 0.4638, 0.0579], ["S", 0.4849, 0.1321, 0.9959], ["S", 0.4824, 0.131, 0.1199], ["Mo", 0.984, 0.7973, 0.0583], ["S", 0.65, 0.4635, 0.9957], ["S", 0.6498, 0.4652, 0.1193], ["Mo", 0.9822, 0.2965, 0.0567], ["S", 0.6496, 0.9647, 0.9976], ["S", 0.6494, 0.9634, 0.1204], ["Ga", 0.6476, 0.4526, 0.2572], ["O", 0.2306, 0.8043, 0.6115], ["Ga", 0.9317, 0.249, 0.6941], ["O", 0.5774, 0.3079, 0.4145], ["O", 0.369, 0.661, 0.4013], ["Al", 0.8347, 0.3209, 0.2574], ["O", 0.8347, 0.2226, 0.816], ["O", 0.2401, 0.5932, 0.6684], ["Al", 0.4661, 0.0796, 0.7742], ["Al", 0.5453, 0.9809, 0.3815], ["Ga", 0.972, 0.5989, 0.2996], ["Al", 0.5632, 0.7211, 0.4176], ["Al", 0.4979, 0.518, 0.7197], ["O", 0.7782, 0.2737, 0.7103], ["Ga", 0.4678, 0.4422, 0.3312], ["O", 0.2626, 0.2978, 0.4528], ["O", 0.5117, 0.5105, 0.2605], ["Ga", 0.6192, 0.055, 0.6984], ["Al", 0.226, 0.1025, 0.8302], ["O", 0.4601, 0.76, 0.6017], ["Al", 0.8973, 0.6981, 0.5499], ["O", 0.569, 0.5008, 0.7808], ["O", 0.8089, 0.7163, 0.8544], ["O", 0.6899, 0.1445, 0.3974], ["O", 0.6623, 0.0764, 0.6257], ["Al", 0.8381, 0.9323, 0.5031], ["O", 0.5756, 0.251, 0.7996], ["O", 0.0152, 0.2967, 0.514], ["O", 0.2901, 0.3914, 0.3436], ["O", 0.7494, 0.8082, 0.4474], ["O", 0.0629, 0.0021, 0.8548], ["O", 0.5911, 0.3117, 0.6241], ["O", 0.8238, 0.7391, 0.7322], ["O", 0.8056, 0.3439, 0.5799], ["O", 0.4039, 0.3501, 0.6913], ["Ga", 0.9975, 0.6608, 0.4405], ["O", 0.58, 0.0076, 0.7766], ["O", 0.8422, 0.368, 0.4477], ["Ga", 0.1489, 0.2468, 0.5138], ["O", 0.0822, 0.3658, 0.3847], ["Al", 0.4036, 0.2507, 0.445], ["Ga", 0.7878, 0.4448, 0.6354], ["Al", 0.7672, 0.6604, 0.3593], ["Ga", 0.4615, 0.3308, 0.8151], ["O", 0.6356, 0.1528, 0.5098], ["O", 0.3104, 0.1822, 0.3792], ["Al", 0.1771, 0.2563, 0.3893], ["O", 0.0944, 0.5174, 0.7688], ["O", 0.8035, 0.9582, 0.8977], ["O", 0.7211, 0.3633, 0.2244], ["O", 0.8075, 0.0608, 0.7176], ["O", 0.813, 0.6171, 0.6119], ["O", 0.297, 0.6218, 0.2951], ["Ga", 0.4473, 0.6422, 0.2437], ["Ga", 0.7665, 0.3214, 0.7833], ["O", 0.8753, 0.8404, 0.3528], ["Ga", 0.1682, 0.9453, 0.72], ["O", 0.3077, 0.6198, 0.1984], ["O", 0.5386, 0.8525, 0.8742], ["O", 0.8145, 0.5745, 0.4053], ["Al", 0.0529, 0.9413, 0.3727], ["O", 0.0689, 0.8608, 0.4313], ["O", 0.4489, 0.0546, 0.5815], ["Al", 0.7602, 0.0588, 0.7886], ["O", 0.5744, 0.645, 0.6686], ["Al", 0.717, 0.4429, 0.4578], ["O", 0.1535, 0.6617, 0.4715], ["O", 0.4304, 0.9233, 0.4348], ["O", 0.4907, 0.122, 0.7059], ["O", 0.8025, 0.5994, 0.297], ["O", 0.3176, 0.079, 0.2517], ["Ga", 0.1389, 0.9108, 0.2537], ["O", 0.1152, 0.7629, 0.7077], ["Al", 0.4394, 0.2196, 0.6659], ["O", 0.4647, 0.873, 0.6833], ["O", 0.1729, 0.9507, 0.326], ["Ga", 0.8212, 0.9611, 0.3963], ["Al", 0.3426, 0.7436, 0.4586], ["Al", 0.1356, 0.96, 0.4917], ["O", 0.5838, 0.6245, 0.5664], ["Ga", 0.4422, 0.0176, 0.5037], ["O", 0.9482, 0.2152, 0.6218], ["Al", 0.1784, 0.7245, 0.5441], ["Al", 0.3502, 0.1053, 0.3243], ["Al", 0.208, 0.2091, 0.715], ["O", 0.2899, 0.3332, 0.5634], ["O", 0.002, 0.9341, 0.227], ["O", 0.0799, 0.8129, 0.534], ["O", 0.9552, 0.5182, 0.6725], ["Al", 0.7206, 0.7148, 0.62], ["O", 0.8057, 0.8893, 0.6506], ["Al", 0.415, 0.8951, 0.6149], ["O", 0.4866, 0.7124, 0.4823], ["O", 0.3576, 0.8281, 0.524], ["Al", 0.1839, 0.6108, 0.2429], ["O", 0.801, 0.3423, 0.3277], ["O", 0.2824, 0.001, 0.7851], ["Ga", 0.9992, 0.5962, 0.7431], ["O", 0.7077, 0.9381, 0.5471], ["O", 0.1196, 0.3127, 0.7118], ["Al", 0.5523, 0.7635, 0.546], ["O", 0.5864, 0.5983, 0.3732], ["O", 0.8324, 0.0663, 0.4577], ["Al", 0.2078, 0.4979, 0.7287], ["O", 0.0436, 0.5913, 0.3662], ["O", 0.3204, 0.0847, 0.4837], ["O", 0.8563, 0.5786, 0.4991], ["O", 0.2775, 0.2403, 0.7805], ["O", 0.1205, 0.7341, 0.2549], ["Ga", 0.7617, 0.6333, 0.7917], ["Ga", 0.7972, 0.0267, 0.6112], ["Al", 0.6315, 0.1909, 0.582], ["O", 0.0802, 0.5624, 0.5796], ["O", 0.5425, 0.3911, 0.4939], ["Al", 0.628, 0.2468, 0.3583], ["O", 0.2565, 0.0987, 0.6731], ["Ga", 0.9338, 0.3964, 0.3838], ["Al", 0.8611, 0.9147, 0.7236], ["O", 0.3694, 0.2177, 0.8701], ["O", 0.533, 0.3183, 0.3131], ["O", 0.6282, 0.8793, 0.3755], ["O", 0.3901, 0.5856, 0.7367], ["O", 0.8083, 0.9308, 0.7946], ["Al", 0.7683, 0.1835, 0.462], ["O", 0.4878, 0.0703, 0.3374], ["Ga", 0.9831, 0.3686, 0.5718], ["Al", 0.1257, 0.6513, 0.6471], ["Al", 0.4341, 0.6969, 0.6714], ["O", 0.8376, 0.5137, 0.782], ["O", 0.0405, 0.0456, 0.506], ["O", 0.8383, 0.8148, 0.5539], ["O", 0.8136, 0.1579, 0.2478], ["O", 0.0076, 0.473, 0.2585], ["Ga", 0.2385, 0.531, 0.3581], ["O", 0.0269, 0.086, 0.383], ["Ga", 0.4679, 0.4451, 0.5466], ["Al", 0.8872, 0.8952, 0.8495], ["O", 0.0496, 0.0236, 0.7282], ["O", 0.6184, 0.7948, 0.2474], ["H", 0.3842, 0.1148, 0.2229], ["H", 0.8798, 0.1349, 0.233], ["H", 0.91, 0.8695, 0.241], ["H", 0.625, 0.8847, 0.2418], ["H", 0.8537, 0.0458, 0.9168], ["H", 0.5148, 0.8647, 0.8384], ["H", 0.7011, 0.9249, 0.8945], ["H", 0.4644, 0.8441, 0.8969]]}, "definitions": "The barrier for holes is the channel's valence edge less the insulator's, and that for electrons is the insulator's conduction edge less the channel's. By our own rule, the glass's valence edge passes over one filled level for every 20 anions, which in oxides usually puts it 0.2 to 0.7 eV under the highest, and with nitrogen can put it further. Its conduction edge passes over up to as many empty levels that are spread over fewer than ten atoms.", "run_times": ["r²SCAN and HSE06 on the channel in our DFT code, 2 runs (3 to 12 atoms): 8 to 30 s each on 16 vCPUs (AMD EPYC, Intel Xeon).", "melt, quench and vibrations of the glass with PET-MAD, 6 runs (125 atoms): 2,132 to 4,314 s each on 4 vCPUs (AMD EPYC).", "r²SCAN relaxation of the glass in our DFT code, 6 runs (125 atoms): 94 to 353 s each on 16 vCPUs (AMD EPYC, Intel Xeon).", "levels of the glass in our DFT code, once with HSE06 and twice with dielectric-dependent PBE0, 6 runs (125 atoms): 272 to 484 s each on 16 vCPUs (AMD EPYC, Intel Xeon).", "melt and quench of the film with PET-MAD, 16 runs (147 atoms): 997 to 3,388 s each on 4 vCPUs (AMD EPYC, Intel Xeon).", "relaxation of the sheet on the film with PET-MAD and D3, 16 runs (183 atoms): 475 to 765 s each on 4 vCPUs (AMD EPYC).", "r²SCAN+rVV10 relaxation of the stack in our DFT code, 16 runs (183 atoms): 52 to 253 s each on 16 vCPUs (AMD EPYC, Intel Xeon)."]}